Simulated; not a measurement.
{"formula": "Ti5InGa2", "space_group": "I4/mcm", "property": "orbital make-up of the electronic states", "method": {"name": "r²SCAN, with Löwdin's projections of the states", "program": "our DFT code", "known_error": "In our tests on 61 crystals, our DFT code and VASP agreed within 0.05 eV on a centre and 1 point on a share nine times in ten, but another choice of orbitals often changes a share by 10 to 60% of itself, and typically moves a centre by 0.1 eV, or by 0.3 for an early metal's d and 0.7 for a metal's p."}, "notes": ["Our DFT code projects the states on free atoms' orbitals, made orthogonal by Löwdin's method, and our own script averages over energy, so counts and shares are approximate.", "A shell's centre is the mean energy of the middle 80% of its filled states, over all its element's atoms, and its marks are the means around their 10% and 90% points. Its count includes its share of the bonds, so a formally empty shell has one too.", "Energies are from the Fermi level, and states are counted down to −17 eV. A shell may have gaps between its marks, so its centre is a mean and needn't be a level. Weight in a distant band can pull a mark far out, and the centre too.", "Densities of states are of both spins, and are converged to about 5%, except beside narrow peaks and in dips. Those at the Fermi level are averaged over about 0.1 eV, so beside a steep edge they take in its tail.", "The rest of the states lies in shells that aren't named, such as most elements' outer s, or in no orbital, as between the atoms. Most metals' empty p shells aren't projected on, so their neighbours' counts and shares take in part of that weight.", "These states are calculated without spin–orbit coupling, which would split In 5p.", "The remaining notes are on the crystal's structure and ground state.", "r²SCAN can give a metal moments that are too large, or that the real one lacks, and can choose the wrong order."], "structure": {"cell": {"a": 6.932, "c": 11.63}, "sites": [["Ti", "4c", 0, 0, 0], ["Ti", "16l", 0.16, 0.66, 0.1501], ["In", "4a", 0, 0, 0.25], ["Ga", "8h", 0.3612, 0.8612, 0]], "relaxed_in": "r²SCAN", "starting_structure": "a calculated one from the Alexandria database"}, "values": {"filled_shells": {"Ti 3d": {"electrons_per_atom": 2.9, "centre_eV": -1.24, "lower_mark_eV": -3.8, "upper_mark_eV": -0.3}, "In 5s": {"electrons_per_atom": 1.2, "centre_eV": -6.21, "lower_mark_eV": -7.2, "upper_mark_eV": -3.7}, "In 5p": {"electrons_per_atom": 2.7, "centre_eV": -2.21, "lower_mark_eV": -4.5, "upper_mark_eV": -0.8}, "Ga 4s": {"electrons_per_atom": 1.2, "centre_eV": -6.58, "lower_mark_eV": -8.5, "upper_mark_eV": -3.4}, "Ga 4p": {"electrons_per_atom": 2.6, "centre_eV": -2.38, "lower_mark_eV": -5.7, "upper_mark_eV": -0.8}}, "states_at_the_fermi_level_per_eV_per_atom": 0.53, "mean_states_per_eV_per_atom_in_ranges_from_the_fermi_level": {"−1.5 to 0 eV": 1.09, "−0.3 to 0 eV": 0.51, "0 to 0.3 eV": 0.81, "0 to 1.5 eV": 0.81}, "shares_at_the_fermi_level_percent": {"Ti 3d": 86, "Ga 4p": 6, "In 5p": 3, "the rest": 4}, "states_at_the_fermi_level_per_eV_per_atom_of_its_element": {"Ti 3d": 0.73, "In 5s": 0.005, "In 5p": 0.13, "Ga 4s": 0.008, "Ga 4p": 0.13}}, "ground_state": {"method": "r²SCAN", "program": "our DFT code", "energy_above_hull_meV_per_atom": 66, "magnetic_order": "antiferromagnetic"}, "notes_on_the_results": {"notes": ["Within 1.5 eV of the Fermi level the density of states, per eV and atom and averaged over about 0.1 eV, is highest (1.46) at −0.95 eV. It stays above half of that from −1.63 to −0.28 eV, which reaches beyond those 1.5 eV. Within 1.5 eV of the Fermi level it is lowest (0.46) at −0.10 eV."]}, "run_times": {"this_property": ["Our DFT code, r²SCAN single point with density of states (16 atoms, 6×6×6 k-mesh, 12×12×12 k-mesh for the density of states, spin-polarised): 3.5 min on 16 vCPUs (Intel Xeon)."]}}